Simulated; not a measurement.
{"material": "A free film of polar orthorhombic (Pca2₁) ZrO2 with (111) faces, 3 layers of cations thick, at its crystal's own lattice, with 4 × (H2O taken up) on each face of the cell", "series": ["A free film of polar orthorhombic (Pca2₁) ZrO2 with (111) faces, 3 layers of cations thick, at its crystal's own lattice, with both faces ended alike. What changes is the ending.", "A free film of polar orthorhombic (Pca2₁) ZrO2 with (111) faces, at its crystal's own lattice, with 4 × (H2O taken up) on each face of the cell. What changes is the thickness.", "A free film of polar orthorhombic (Pca2₁) ZrO2 with (111) faces, 3 layers of cations thick, at its crystal's own lattice, with 4 × (H2O taken up) on each face of the cell. What changes is what cancels the polarisation's bound charge.", "A free film of a compound in the phase polar orthorhombic (Pca2₁) with (111) faces, 3 layers of cations thick, at its crystal's own lattice, with 4 × (H2O taken up) on each face of the cell. What changes is the compound.", "A free film of ZrO2 with faces that come from the fluorite cube's {111}, 3 layers of cations thick, at its crystal's own lattice, with 4 × (H2O taken up) on each face of the cell. What changes is the phase and its face."], "method": "Plane-wave PAW DFT in VASP 6.6.1, with static nuclei and a 600 eV cutoff, on a neutral periodic film of Zr12O32H16 with 14 Å of vacuum and a dipole correction. It was cut from the crystal's r²SCAN+rVV10 structure (indexed on a cell of 5.273, 5.062 and 5.085 Å at 90.0°, 90.0° and 90.0°), with a face of 7.175 × 7.310 Å at 60.8°. Energies are on a 1×2 k-mesh that is shifted off Γ. Levels are on a 2×2 one with Γ, which can miss a band's edge, and so are HSE06's energies, as differences from r²SCAN+rVV10's. One-shot HSE06 is HSE06's energy and levels on r²SCAN+rVV10's orbitals, without self-consistency. There is no vibrational energy, substrate or electrode. The learned potential PET-MAD, with an electrostatic term of ours, relaxed 1623 arrangements of a face on 1 cut of the crystal, with the inside held, and then 48 whole films. It also relaxed 1 start made from the forms that like films take at another thickness or strain, in a smaller cell or in a like compound. With steps from PET-MAD, r²SCAN+rVV10 relaxed 6 structures, and this is the lowest that keeps the phase. The others ended +0.01, +0.01, +0.01, +0.02 and +0.03 eV from it. No larger cell was searched, and no other phase unless this film or a like one fell into it. Every atom was free, with no symmetry. The other functionals' values are single points on that structure and on its crystal's. By our own marks, a film keeps its phase if at most a twentieth of its middle layers' bonds break, as few are new, and as vectors they lie within 0.35 Å of the crystal's on average. A bond that moves by over 1.2 Å counts as broken.", "known_errors": ["r²SCAN+rVV10's adsorption energies of water, with no vibrations, against 10 heats measured on oxides' powders: 39% off on average (our mark is 25%), and 10 are too large in size; the changes between them are 59% off (mark 50%), and 26 of 33 go the right way. This missed our marks.", "r²SCAN+rVV10's adsorption energies of water and ammonia, with no vibrations, against 6 from thermal desorption off single faces of TiO2 and MgO: 24% off on average (our mark is 25%), and 5 are too large in size; the changes between them are 40% off (mark 50%), and 6 of 6 go the right way. This met our marks.", "r²SCAN+rVV10's surface energies with water, against 7 measured on powders: 62% off on average (our mark is 25%), and 0 are too large in size; the changes between them are 92% off (mark 50%), and 13 of 17 go the right way. This missed our marks.", "The crystals' ionisation energies in HSE06, one-shot or self-consistent, against 9 from photoemission on oxides and GaN: 7% off on average (our mark is 10%), and 3 are too large in size; the changes between them are 71% off (mark 50%), and 24 of 27 go the right way. This missed our marks.", "A search with twice the effort, from another seed, found a lower form, by over 0.02 J/m², in 3 of 34 films with an ending or moved ions that keep their phase. The largest gain was 0.09 J/m², or 8% of their mean surface energy.", "The records give the forms so found, but a film with no such start may have missed as much.", "With hydrogen on the faces, the levels depend on which of several nearly tied arrangements is lowest. In 33 of our first 94 watered films with several forms, those within 0.1 eV of each other differed by over 0.5 eV in the vacuum's step, and by up to 1.9 eV, or 30% of an ionisation energy.", "In PBEsol, Quantum ESPRESSO's energies for each area differ from VASP's by 1.1% on average, in 82 of our bare films.", "On average over the 319 of our bare ZrO2 films that had both, one-shot HSE06 differs from self-consistent HSE06 by 0.2% in the energy for each area, +0.05 eV (+0.6%) in the ionisation energy and +0.12 eV (+2.4%) in the gap."], "doubts": ["Some of these results are doubtful; see the notes after them."], "thickness_at_the_crystal's_density_nm": 0.89, "r²SCAN+rVV10_phase": "Of the 53 bonds that its middle has as cut, it has broken 0, and it has made 0 new. As vectors they lie 0.14 Å from the crystal's. The coordination there is 6.4. So it keeps its phase.", "energies": {"about": "The film's energy over that of its crystal and the gases, for the area of its two faces, so it's their mean. The cell takes up 8 H2O, as free molecules at 0 K.", "excess_energy_J_per_m2": {"r²SCAN+rVV10": -0.252, "r²SCAN": -0.285, "PBEsol": -0.347, "LDA": -0.659, "one-shot HSE06": -0.164, "HSE06": -0.171}, "the_compound's_usual_phase": "monoclinic (P2₁/c)", "the_film's_energy_over_that_phase's_crystal_and_the_gases_meV_per_cation": {"r²SCAN+rVV10": -85.0, "r²SCAN": -85.6, "PBEsol": -112.8, "LDA": -273.6, "one-shot HSE06": -15.8, "HSE06": -18.6}, "its_own_crystal's_part_of_that_meV_per_cation": {"r²SCAN+rVV10": 34.8, "r²SCAN": 50.0, "PBEsol": 52.3, "LDA": 40.1, "one-shot HSE06": 62.4, "HSE06": 62.7}, "coverage": "8.74 × (H2O taken up) per nm²", "energy_of_the_change_from_the_bare_film_eV": {"for": "each (H2O taken up)", "r²SCAN+rVV10": -1.266, "r²SCAN": -1.126, "PBEsol": -1.128, "LDA": -1.514, "one-shot HSE06": -0.969, "HSE06": -0.973, "methods_agree_on_the_sign": "yes"}}, "r²SCAN+rVV10_stress": {"about": "The film's stress beyond its crystal's, as the mean of its two faces. It's positive where a face would shrink, and x is along the cell's first axis.", "excess_stress_N_per_m": {"xx": -0.23, "yy": 0.06, "xy": -0.39}}, "r²SCAN+rVV10_polarisation": {"the_crystal's_bound_charge_by_formal_charges": "0.91 e on each face of the cell (32 μC/cm²), positive on the bottom", "cations'_mean_shift_against_the_anions_along_x_y_and_the_normal_A": {"in_the_crystal": [0.205, -0.115, -0.169], "in_the_film's_middle": [0.178, -0.078, -0.057]}, "about_that_shift": "The film's is the crystal's, plus the mean change in each middle cation's offset from the centre of the 8 anions that are its nearest in the unstrained crystal. ", "that_shift_in_the_middle_along_the_crystal's_as_percent_of_it": 66}, "levels_eV": {"the_top's_vacuum_over_the_bottom's": {"r²SCAN+rVV10": 0.5, "r²SCAN": 0.5, "PBEsol": 0.41, "LDA": 0.43, "HSE06": 0.59}, "about_the_edges": "Against the vacuum beside each face. The film's own edges are its last filled and first empty levels, wherever in the film they lie. The crystal's edges are those of the bulk, placed by the mean potential at the middle layers' cations, so they leave out surface states and confinement.", "the_film's_own_edges": {"r²SCAN+rVV10": {"top": {"ionisation_energy": 5.79, "electron_affinity": 1.76}, "bottom": {"ionisation_energy": 5.29, "electron_affinity": 1.26}, "gap": 4.03}, "one-shot HSE06": {"top": {"ionisation_energy": 6.55, "electron_affinity": 1.34}, "bottom": {"ionisation_energy": 6.05, "electron_affinity": 0.84}, "gap": 5.21}, "HSE06": {"top": {"ionisation_energy": 6.54, "electron_affinity": 1.55}, "bottom": {"ionisation_energy": 5.94, "electron_affinity": 0.96}, "gap": 4.99}}, "the_crystal's_edges": {"r²SCAN+rVV10": {"top": {"ionisation_energy": 6.09, "electron_affinity": 1.71}, "bottom": {"ionisation_energy": 5.59, "electron_affinity": 1.21}, "gap": 4.39}, "one-shot HSE06": {"top": {"ionisation_energy": 6.84, "electron_affinity": 1.23}, "bottom": {"ionisation_energy": 6.34, "electron_affinity": 0.73}, "gap": 5.6}, "HSE06": {"top": {"ionisation_energy": 6.87, "electron_affinity": 1.37}, "bottom": {"ionisation_energy": 6.28, "electron_affinity": 0.77}, "gap": 5.5}}, "change_in_the_crystal's_ionisation_energy_from_the_bare_film_as_the_faces'_mean": {"r²SCAN+rVV10": -1.47, "one-shot HSE06": -1.46, "HSE06": -1.45, "methods_agree_on_the_sign": "yes"}}, "r²SCAN+rVV10_structure": {"about": "Coordinations are Hoppe's effective ones, with their weighted bond lengths. An anion's charge is Bader's, with its hydrogens'. A face's anions are those down to 1.2 Å under its outer layer of cations.", "space_group_within_0.05_A": "P1", "its_cut_leaves_two_like_faces": false, "the_crystal": {"coordination": 6.8, "bond_A": 2.148, "bader_charge_e": 2.68, "anions": ["4 O on 3 cations at 2.12 Å, -1.33 e", "4 O on 4 cations at 2.19 Å, -1.35 e"]}, "layers_of_cations_from_the_top": {"coordination": [6.5, 6.4, 6.4], "bond_A": [2.141, 2.136, 2.133], "bader_charge_e": [2.69, 2.68, 2.68]}, "spacings_between_them_A": [2.968, 2.999], "their_changes_from_the_crystal's_percent": [0.1, 1.1], "each_face's_anions_and_any_foreign_ones_inside": {"top": ["1 O on 2 cations at 2.03 Å, -1.29 e", "4 O on 3 cations at 2.13 Å, -1.32 e", "2 O on 4 cations at 2.20 Å, -1.34 e", "1 OH on 1 cation at 2.13 Å, -0.68 e", "1 OH on 2 cations at 2.21 Å, -0.70 e", "1 OH2 on 0 cations, -0.01 e", "2 OH2 on 1 cation at 2.30 Å, +0.00 e"], "bottom": ["4 O on 3 cations at 2.12 Å, -1.32 e", "2 O on 4 cations at 2.21 Å, -1.34 e", "2 OH on 1 cation at 2.14 Å, -0.71 e", "1 OH on 2 cations at 2.22 Å, -0.71 e", "1 OH on 3 cations at 2.31 Å, -0.71 e", "2 OH2 on 1 cation at 2.40 Å, -0.02 e"]}, "cell_A": [[7.175, 0.0, 0.0], [3.572, 6.378, 0.0], [0.0, 0.0, 27.4]], "fractional_positions": {"H": "0.0270 0.7719 0.7448; 0.9322 0.7922 0.6908; 0.2485 0.5073 0.6892; 0.1465 0.9126 0.6803; 0.4792 0.4182 0.6696; 0.6191 0.9691 0.6692; 0.1294 0.1218 0.6514; 0.6415 0.6783 0.6470; 0.0711 0.0780 0.2930; 0.7338 0.9192 0.2929; 0.6119 0.4558 0.2869; 0.4418 0.7729 0.2825; 0.8568 0.5019 0.2794; 0.0732 0.5067 0.2778; 0.4710 0.3605 0.2752; 0.0882 0.7857 0.2552", "O": "0.0685 0.7530 0.7111; 0.3661 0.3821 0.6736; 0.2143 0.9670 0.6577; 0.7502 0.8529 0.6572; 0.5796 0.6063 0.6283; 0.0544 0.3219 0.6151; 0.6323 0.2228 0.6018; 0.1199 0.6826 0.6015; 0.4592 0.0039 0.5808; 0.9923 0.0392 0.5590; 0.4541 0.5521 0.5463; 0.8311 0.6288 0.5461; 0.2515 0.3219 0.5167; 0.7290 0.9940 0.5029; 0.2990 0.9095 0.4977; 0.7952 0.3516 0.4971; 0.1273 0.6964 0.4727; 0.6483 0.7165 0.4499; 0.1077 0.2413 0.4395; 0.5088 0.3110 0.4374; 0.9135 0.9981 0.4037; 0.3744 0.6997 0.3926; 0.4536 0.0394 0.3903; 0.9602 0.6021 0.3895; 0.7811 0.3907 0.3668; 0.3085 0.3993 0.3461; 0.7660 0.9205 0.3270; 0.1429 0.0193 0.3234; 0.5829 0.6865 0.2957; 0.0097 0.4140 0.2855; 0.6185 0.3150 0.2838; 0.1578 0.6754 0.2787", "Zr": "0.3015 0.3586 0.5901; 0.7990 0.8997 0.5826; 0.3073 0.8347 0.5821; 0.7930 0.3739 0.5764; 0.9642 0.5378 0.4786; 0.9783 0.0366 0.4763; 0.4625 0.5789 0.4724; 0.4486 0.0718 0.4708; 0.6393 0.7257 0.3705; 0.6269 0.2222 0.3678; 0.1213 0.2749 0.3666; 0.1190 0.7425 0.3552"}}, "notes_on_the_results": {"doubts": ["By formal charges, the crystal's polarisation and any moved ions leave over 11 μC/cm² on each face. So its energy and stress include those of the field and the changed polarisation throughout it, and aren't its faces' own.", "Some of its molecules are on no cation, and can turn at little cost, so its levels and the vacuum's step are those of just one of many nearly tied arrangements."]}, "run_times": ["a crystal's r²SCAN+rVV10 relaxation in VASP, with steps from PET-MAD, 10 runs (12 to 24 atoms): 274 to 1,537 s each on 16 vCPUs (AMD EPYC, Intel Xeon).", "a search of the faces with the learned potential PET-MAD, 5 runs (36 to 60 atoms): 276 to 1,276 s each on 16 vCPUs (AMD EPYC, Intel Xeon).", "a film's r²SCAN+rVV10 relaxation in VASP, with steps from PET-MAD, 9 runs (36 to 60 atoms): 369 to 743 s each on 16 vCPUs (AMD EPYC, Intel Xeon).", "relaxations with the learned potential PET-MAD, 3 runs (36 to 60 atoms): 31 to 41 s each on 8 vCPUs (AMD EPYC).", "a film's single points in VASP, in r²SCAN+rVV10, r²SCAN, PBEsol and the LDA, with Bader's charges by critic2, 2 runs (36 to 60 atoms): 937 to 1,223 s each on 16 vCPUs (AMD EPYC).", "a film's one-shot HSE06 single point in VASP, after one in r²SCAN+rVV10, 2 runs (36 to 60 atoms): 523 to 786 s each on 16 vCPUs (AMD EPYC, Intel Xeon).", "a film's HSE06 single point in VASP, after one in r²SCAN+rVV10, 2 runs (36 to 60 atoms): 2,618 to 5,971 s each on 32 vCPUs (AMD EPYC).", "a crystal's single points in VASP, in r²SCAN+rVV10, r²SCAN, PBEsol and the LDA, with Bader's charges by critic2 (12 atoms): 209 s on 8 vCPUs (Intel Xeon).", "a crystal's one-shot HSE06 single point in VASP, after one in r²SCAN+rVV10, 3 runs (12 atoms): 171 to 297 s each on 8 vCPUs (AMD EPYC).", "a crystal's HSE06 single point in VASP, after one in r²SCAN+rVV10, 3 runs (12 atoms): 880 to 1,197 s each on 32 vCPUs (AMD EPYC, Intel Xeon).", "a crystal's single points in VASP, in r²SCAN+rVV10, r²SCAN, PBEsol and the LDA, with Bader's charges by critic2, 2 runs (12 atoms): 179 to 240 s each on 16 vCPUs (AMD EPYC).", "a crystal's r²SCAN+rVV10 relaxation in VASP, with steps from PET-MAD, 2 runs (12 atoms): 330 to 446 s each on 8 vCPUs (Intel Xeon).", "a molecule's r²SCAN+rVV10 relaxation in VASP, and its single points in the other functionals (3 atoms): 457 s on 16 vCPUs (AMD EPYC)."]}